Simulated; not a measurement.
{"material": "amorphous La₀.₈Si₀.₂O₀.₉₇N₀.₄₂ on monolayer MoS₂", "family": "amorphous insulators on monolayer channels", "design": {"channel": "MoS2", "host": "La", "guest": "Si", "share": 0.2, "nitrogen": 0.3}, "what": "one cell of amorphous La₀.₈Si₀.₂O₀.₉₇N₀.₄₂", "formula": "La33N17O40Si8", "method": "Quenched from the melt with the learned potential PET-MAD, which also gave the vibrations, and relaxed with its cell in r²SCAN (our DFT code). The gap with vibrations is from one snapshot, so its difference from the gap at rest is noisy. A gap is at Γ. It passes over one filled level for every 20 anions, and up to as many empty ones that are spread over fewer than ten atoms. The optical permittivity is from r²SCAN in VASP.", "check_against_measurements": {"summary": "This method failed its check, against 20 barriers for holes by photoemission on MoS₂ and WS₂ of one or more layers. A change of insulator was 1.31 eV off (root mean square), where 0.5 was allowed and predicting no change gives 1.28. The values were 1.0 eV off, and the worst, one each of TiO₂ and ZnO, 2.5 eV. Three changes of channel on silica were 0.95 eV off, against 0.57. Six conduction edges by internal photoemission were from 0.4 eV too low to 1.4 eV too high. These figures are from before hydrogen was tethered to the anions in the melt. The channel's gap, which the barrier for electrons subtracts, is unchecked, as are the density, the permittivity and the bonds.", "properties": {}}, "caveats": ["By our own rule, a cell is partly crystallised if its cations' strongest Bragg peak is over half a perfect crystal's. Glassy ones have 0.15 to 0.4 of it, and some lie between.", "The hybrid's gaps of these glasses can miss those of real films by about 2 eV either way. Silica's is 9.9 eV against a measured 8.9 (Afanas'ev and Stesmans, 2000)."], "quench_ps": 13.8, "partly_crystallised": false, "density_g_cm3": 5.597, "optical_permittivity_zz": 4.474, "gap_ev": {"r2scan": 2.676, "hse06": 3.472, "dielectric_dependent_pbe0": 4.006, "dielectric_dependent_pbe0_with_vibrations": 3.759}, "cations": {"La": {"anions_around": 6.152, "median_bond_angstrom": 2.505}, "Si": {"anions_around": 4.0, "median_bond_angstrom": 1.694}}, "largest_force_left_ev_angstrom": 0.02, "structure_from_learned_potential": {"lattice_angstrom": [[11.925, 0.0, 0.0], [0.0, 11.925, 0.0], [0.0, 0.0, 11.925]], "sites_fractional": [["O", 0.0138, 0.9169, 0.6344], ["La", 0.5599, 0.4195, 0.8205], ["N", 0.9409, 0.2787, 0.6658], ["O", 0.7702, 0.3267, 0.824], ["La", 0.3567, 0.3106, 0.5978], ["La", 0.4934, 0.8082, 0.2905], ["N", 0.7883, 0.456, 0.204], ["La", 0.6874, 0.1537, 0.7628], ["O", 0.0901, 0.7395, 0.1031], ["O", 0.7437, 0.2084, 0.5739], ["La", 0.1232, 0.2285, 0.7553], ["O", 0.8477, 0.3791, 0.4745], ["Si", 0.6952, 0.8633, 0.6615], ["O", 0.4444, 0.4597, 0.4915], ["N", 0.679, 0.8086, 0.7963], ["La", 0.3659, 0.4614, 0.2646], ["La", 0.5555, 0.6395, 0.0372], ["La", 0.9291, 0.1302, 0.0024], ["N", 0.38, 0.9423, 0.3701], ["La", 0.4037, 0.0099, 0.564], ["O", 0.0484, 0.7562, 0.8253], ["O", 0.5436, 0.2862, 0.6779], ["Si", 0.3225, 0.544, 0.8053], ["La", 0.8777, 0.2914, 0.2766], ["N", 0.6681, 0.221, 0.3158], ["O", 0.6489, 0.5341, 0.4779], ["O", 0.2505, 0.1736, 0.9035], ["O", 0.5725, 0.8903, 0.6039], ["N", 0.1838, 0.7795, 0.3382], ["Si", 0.3887, 0.8988, 0.0421], ["Si", 0.524, 0.5706, 0.5204], ["N", 0.5398, 0.5269, 0.198], ["La", 0.4264, 0.1617, 0.9898], ["N", 0.7857, 0.7702, 0.5979], ["N", 0.0749, 0.0357, 0.8614], ["N", 0.4772, 0.9949, 0.1001], ["O", 0.7958, 0.0367, 0.8939], ["O", 0.2316, 0.1387, 0.6058], ["O", 0.3691, 0.4246, 0.7585], ["La", 0.2067, 0.192, 0.2503], ["La", 0.0738, 0.6083, 0.2401], ["La", 0.7568, 0.0402, 0.457], ["La", 0.1813, 0.8849, 0.7506], ["N", 0.9274, 0.1727, 0.4497], ["O", 0.4249, 0.5859, 0.8905], ["N", 0.1304, 0.1177, 0.0863], ["La", 0.2348, 0.686, 0.0039], ["O", 0.554, 0.0688, 0.8701], ["La", 0.1067, 0.9159, 0.165], ["La", 0.6234, 0.339, 0.1515], ["N", 0.3866, 0.2624, 0.1936], ["O", 0.3626, 0.9183, 0.7261], ["O", 0.6437, 0.9411, 0.3243], ["O", 0.8912, 0.4929, 0.7572], ["O", 0.7609, 0.9875, 0.6612], ["O", 0.9214, 0.963, 0.1137], ["O", 0.0823, 0.3368, 0.2497], ["La", 0.7408, 0.619, 0.7105], ["La", 0.4695, 0.7678, 0.7523], ["O", 0.4638, 0.8267, 0.945], ["O", 0.6596, 0.7584, 0.153], ["O", 0.9052, 0.9379, 0.3921], ["La", 0.0613, 0.4303, 0.4887], ["O", 0.0138, 0.5119, 0.0688], ["O", 0.8939, 0.7003, 0.3071], ["Si", 0.244, 0.8985, 0.3876], ["O", 0.3656, 0.7883, 0.1263], ["La", 0.7175, 0.5945, 0.299], ["La", 0.6388, 0.9336, 0.9658], ["O", 0.2286, 0.8953, 0.5285], ["Si", 0.8991, 0.3547, 0.781], ["O", 0.2148, 0.5119, 0.8893], ["O", 0.6839, 0.5546, 0.9134], ["O", 0.544, 0.5908, 0.6561], ["La", 0.9532, 0.7701, 0.4925], ["N", 0.0621, 0.6117, 0.5559], ["La", 0.2523, 0.6639, 0.5038], ["N", 0.2812, 0.654, 0.7243], ["La", 0.6204, 0.325, 0.4779], ["O", 0.1717, 0.3847, 0.6321], ["O", 0.1658, 0.0104, 0.3424], ["O", 0.8188, 0.2641, 0.0857], ["O", 0.4626, 0.1842, 0.472], ["N", 0.9949, 0.3318, 0.8883], ["La", 0.8108, 0.8647, 0.2304], ["La", 0.14, 0.3851, 0.033], ["La", 0.9071, 0.9031, 0.7946], ["La", 0.5025, 0.1043, 0.2868], ["O", 0.2418, 0.5389, 0.1321], ["La", 0.8432, 0.4528, 0.0078], ["Si", 0.1789, 0.0635, 0.9596], ["O", 0.4663, 0.6757, 0.4552], ["O", 0.2077, 0.5161, 0.3832], ["Si", 0.8699, 0.2606, 0.5441], ["La", 0.0672, 0.0515, 0.5097], ["O", 0.5508, 0.307, 0.9697], ["La", 0.0737, 0.5812, 0.7512], ["N", 0.2599, 0.9427, 0.988]]}, "structure_after_r2scan": {"lattice_angstrom": [[11.985, 0.457, -0.465], [0.457, 11.715, 0.415], [-0.465, 0.415, 12.068]], "sites_fractional": [["O", 0.0174, 0.9282, 0.6155], ["La", 0.579, 0.429, 0.8265], ["N", 0.9389, 0.3008, 0.6711], ["O", 0.7774, 0.3063, 0.8285], ["La", 0.3477, 0.3406, 0.5994], ["La", 0.4718, 0.8202, 0.3006], ["N", 0.8961, 0.4589, 0.2241], ["La", 0.6764, 0.1552, 0.7484], ["O", 0.0688, 0.742, 0.1272], ["O", 0.7421, 0.2298, 0.5674], ["La", 0.1272, 0.2258, 0.7728], ["O", 0.8171, 0.4255, 0.4974], ["Si", 0.6981, 0.8709, 0.6437], ["O", 0.4345, 0.4968, 0.499], ["N", 0.7087, 0.8107, 0.7801], ["La", 0.3667, 0.4154, 0.2726], ["La", 0.5303, 0.6167, 0.0764], ["La", 0.9209, 0.1248, 0.9834], ["N", 0.3541, 0.9723, 0.3614], ["La", 0.4027, 0.0244, 0.5642], ["O", 0.0688, 0.752, 0.8374], ["O", 0.5325, 0.2882, 0.6618], ["Si", 0.3362, 0.561, 0.8072], ["La", 0.9432, 0.2662, 0.2589], ["N", 0.6588, 0.2105, 0.3247], ["O", 0.6317, 0.5767, 0.4623], ["O", 0.2319, 0.1532, 0.9534], ["O", 0.5642, 0.893, 0.6004], ["N", 0.1773, 0.7959, 0.3663], ["Si", 0.4002, 0.8782, 0.0352], ["Si", 0.5189, 0.598, 0.5261], ["N", 0.553, 0.4704, 0.2321], ["La", 0.4349, 0.1445, 0.9708], ["N", 0.7867, 0.7977, 0.5629], ["N", 0.0782, 0.032, 0.8394], ["N", 0.4493, 0.9846, 0.1126], ["O", 0.8123, 0.0311, 0.8654], ["O", 0.2407, 0.1672, 0.6133], ["O", 0.3829, 0.4386, 0.7624], ["La", 0.2398, 0.1164, 0.1922], ["La", 0.0585, 0.5731, 0.2293], ["La", 0.7663, 0.0653, 0.4475], ["La", 0.2031, 0.8718, 0.7432], ["N", 0.9327, 0.2204, 0.4582], ["O", 0.4509, 0.5941, 0.8814], ["N", 0.1019, 0.0293, 0.0789], ["La", 0.1964, 0.7004, 0.0134], ["O", 0.5709, 0.0535, 0.8682], ["La", 0.0297, 0.9021, 0.2114], ["La", 0.6328, 0.3195, 0.1337], ["N", 0.3892, 0.257, 0.1517], ["O", 0.3782, 0.9276, 0.7229], ["O", 0.6192, 0.9453, 0.3387], ["O", 0.8691, 0.4965, 0.7875], ["O", 0.7436, 0.0025, 0.6407], ["O", 0.8398, 0.9522, 0.0942], ["O", 0.1232, 0.2869, 0.1951], ["La", 0.7792, 0.6048, 0.6221], ["La", 0.4989, 0.7696, 0.7587], ["O", 0.5, 0.8196, 0.9598], ["O", 0.6422, 0.72, 0.1993], ["O", 0.8949, 0.958, 0.3544], ["La", 0.0398, 0.4408, 0.5142], ["O", 0.041, 0.5301, 0.0262], ["O", 0.8908, 0.7043, 0.311], ["Si", 0.2303, 0.9208, 0.3969], ["O", 0.3798, 0.7626, 0.1209], ["La", 0.7523, 0.5615, 0.3078], ["La", 0.6833, 0.9096, 0.9479], ["O", 0.2347, 0.9263, 0.5352], ["Si", 0.8966, 0.3532, 0.7916], ["O", 0.2424, 0.5301, 0.8967], ["O", 0.6685, 0.4941, 0.0024], ["O", 0.5663, 0.5947, 0.6576], ["La", 0.9603, 0.7888, 0.4836], ["N", 0.9862, 0.6077, 0.5884], ["La", 0.2571, 0.6541, 0.505], ["N", 0.285, 0.6716, 0.7147], ["La", 0.6002, 0.3446, 0.4541], ["O", 0.1615, 0.4104, 0.668], ["O", 0.1338, 0.031, 0.3461], ["O", 0.8346, 0.2635, 0.092], ["O", 0.4293, 0.25, 0.4285], ["N", 0.0031, 0.3209, 0.8956], ["La", 0.7587, 0.866, 0.241], ["La", 0.1797, 0.3807, 0.0304], ["La", 0.9212, 0.9003, 0.7732], ["La", 0.4954, 0.1157, 0.2867], ["O", 0.2457, 0.5271, 0.1467], ["La", 0.8673, 0.4535, 0.0128], ["Si", 0.17, 0.0218, 0.9574], ["O", 0.4421, 0.7143, 0.4803], ["O", 0.1834, 0.5022, 0.407], ["Si", 0.8581, 0.2917, 0.5497], ["La", 0.0812, 0.085, 0.5243], ["O", 0.5566, 0.286, 0.9522], ["La", 0.0658, 0.5668, 0.775], ["N", 0.2731, 0.9099, 0.9557]]}, "run_times": ["r²SCAN and HSE06 on the channel in our DFT code, 2 runs (3 to 12 atoms): 8 to 30 s each on 16 vCPUs (AMD EPYC, Intel Xeon).", "melt, quench and vibrations of the glass with PET-MAD, 6 runs (98 atoms): 1,778 to 2,466 s each on 4 vCPUs (AMD EPYC).", "r²SCAN relaxation of the glass in our DFT code, 6 runs (98 atoms): 191 to 949 s each on 16 vCPUs (AMD EPYC, Intel Xeon).", "levels of the glass in our DFT code, once with HSE06 and twice with dielectric-dependent PBE0, 6 runs (98 atoms): 305 to 619 s each on 16 vCPUs (AMD EPYC, Intel Xeon).", "melt and quench of the film with PET-MAD, 16 runs (119 atoms): 1,715 to 2,528 s each on 4 vCPUs (AMD EPYC).", "relaxation of the sheet on the film with PET-MAD and D3, 16 runs (155 atoms): 353 to 693 s each on 4 vCPUs (AMD EPYC).", "r²SCAN+rVV10 relaxation of the stack in our DFT code, 15 runs (155 atoms): 92 to 484 s each on 16 vCPUs (AMD EPYC, Intel Xeon).", "r²SCAN+rVV10 relaxation of the stack in our DFT code, with no result as it stopped with an error, 2 runs: 396 to 508 s each on 16 vCPUs (AMD EPYC)."]}